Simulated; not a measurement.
{"formula": "CuCoO3", "space_group": "R-3", "property": "dielectric response", "method": {"name": "r²SCAN+U (U = 2.3 eV on Co) finite displacements for the vibrations and the Born charges, by forces and Berry phases, and HSE06 perturbation theory for the electronic permittivity, at 0 K, in its magnetic order", "program": "dft", "known_error": "In our tests of this method on magnetic insulators in which HSE06 gave a value, most of them with a U, the electronic permittivity was typically 5% from the measured one (12 crystals, whose mean errors reached 10%), and the static one typically 7% (15, many measured at room temperature, whose mean errors reached 21%)."}, "notes": ["Perturbation theory here doesn't take r²SCAN with spin, so the electronic permittivity is HSE06's, on the same structure.", "The indices and the reflectance, at normal incidence, hold well below the gap and above the vibrations, and the polarisability is by Clausius and Mossotti's relation. A single permittivity is a mean over directions, and the single index and the reflectance follow from the mean electronic permittivity. The principal indices are listed lowest first, and the birefringence is their spread.", "Tensors have x along a and y in the plane of a and b, and a Born tensor is that of the atom at its site's listed position, with a row for each direction of the field.", "The listed frequencies are harmonic, at Γ and transverse, with each degenerate set given once. Stability away from Γ wasn't calculated.", "The remaining notes are on the crystal's structure and ground state.", "r²SCAN binds monovalent Cu in oxides too weakly against divalent Cu and the metal, by about 0.1 eV for each Cu atom in our test against measurement. So it makes Cu₂O unstable against CuO and Cu, though the real one is stable.", "r²SCAN+U can choose the wrong magnetic order, or give one to a crystal that really has none."], "caution": "Some of these results are doubtful; see the notes after them.", "values": {"static_permittivity": 13.9, "electronic_permittivity": 11.2, "ionic_permittivity": 2.65, "refractive_index": 3.35, "principal_refractive_indices": [3.334, 3.334, 3.375], "birefringence": 0.041, "reflectance_below_the_gap": 0.292, "electronic_polarisability_Å3_per_formula_unit": 8.28, "static_permittivity_tensor": [[13.7, 0, 0], [0, 13.7, 0], [0, 0, 14.2]], "electronic_permittivity_tensor": [[11.1, 0, 0], [0, 11.1, 0], [0, 0, 11.4]], "born_charges_e": [{"site": "Cu", "mean": 2.5, "tensor": [[2.45, 0.19, 0], [-0.19, 2.45, 0], [0, 0, 2.61]]}, {"site": "Co", "mean": 1.38, "tensor": [[1.28, -1.03, 0], [1.03, 1.28, 0], [0, 0, 1.58]]}, {"site": "O", "mean": -1.3, "tensor": [[-0.77, 0.51, -0.65], [-0.05, -1.71, -0.36], [-0.76, -0.31, -1.4]]}], "infrared_active_frequencies_cm-1": [268, 336, 428, 443, 560, 567, 595, 606], "permittivity_that_each_adds": [0.6, 0.3, 0.04, 0.07, 0.59, 0.57, 0.45, 0.03], "other_optical_frequencies_cm-1": [205, 276, 321, 343, 405, 489, 518, 573, 624, 630], "highest_polar_longitudinal_frequency_cm-1": 622}, "structure": {"cell": {"a": 4.849, "c": 13.228}, "sites": [["Cu", "6c", 0, 0, 0.1468], ["Co", "6c", 0, 0, 0.3441], ["O", "18f", 0.0096, 0.3091, 0.253]], "relaxed_in": "r²SCAN+U (U = 2.3 eV on Co)", "starting_structure": "a calculated one from the Open Quantum Materials Database"}, "ground_state": {"method": "r²SCAN+U", "program": "dft", "energy_above_hull_meV_per_atom": 40, "magnetic_order": "antiferromagnetic"}, "notes_on_the_results": {"notes": ["Of the 2.65 that the ions add to the mean permittivity, 0.60 comes from the vibration at 268 cm⁻¹ (kinetic energy 54% Cu and 41% Co), 0.59 from that at 560 cm⁻¹ (85% O and 14% Co) and 0.57 from that at 567 cm⁻¹ (72% O and 27% Co). The polar vibrations' mean frequency, weighted by what each adds and taken over inverse squares, is 400 cm⁻¹.", "The lowest optical vibration's kinetic energy is 87% Cu and 10% Co, and the highest one's 96% O.", "Where the gap without exact exchange is narrow or closed, as it is here, HSE06's electronic permittivity can be far off.", "The structure's symmetry forbids piezoelectricity.", "For comparison, the crystal was relaxed again and calculated wholly in PBEsol, with a U of 3.32 eV on Co and 7 eV on Cu. Its volume there is 0.3% larger. Its gap on the k-mesh is then 0.41 eV. That gives a mean electronic permittivity of 38.05 and a static one of 43.2, with the lowest vibration at 167 cm⁻¹. That relaxation, and any run in PBEsol with phonons or Berry phases, count in this record's times, but not in its values.", "The remaining notes are on the crystal's structure and ground state.", "One compound that might be among its lowest competing phases, Cu₅Co₁₉O₃₂ (structure by analogy, space group R3m, with 56 atoms in its primitive cell), went uncalculated, so the energy above the hull may be too low.", "The crystal has moments on Cu, which has no U, and in our tests on such compounds the gap in r²SCAN+U was typically a third of HSE06's."]}, "run_times": {"this_property": ["r²SCAN+U finite-difference Γ-point phonons with their ground state (10 atoms, 320 k-points, spin-polarised): 6.3 min on 16 vCPUs (Intel Xeon).", "r²SCAN+U single point with Berry-phase polarisation, 11 runs (10 atoms, 8×8×8 k-mesh, spin-polarised): 16 to 68 s each on 16 vCPUs (Intel Xeon), summing to 8.8 min.", "HSE06 single point (10 atoms, 98 k-points, spin-polarised): 36 s on 16 vCPUs (Intel Xeon).", "HSE06 DFPT permittivity and Born charges with their ground state (10 atoms, 98 k-points, further k-points of its own for the field's response, spin-polarised): 4.6 min on 16 vCPUs (Intel Xeon).", "PBEsol+U single point, 9 runs (10 atoms, spin-polarised): from 11 s (100 k-points) to 46 s (8×8×8 k-mesh) on 4 vCPUs, summing to 3.4 min.", "PBEsol+U relaxation (10 atoms, 6×6×6 k-mesh, spin-polarised, 7 steps): 29 s on 16 vCPUs (Intel Xeon).", "PBEsol+U search for the lowest filling of the orbitals (10 atoms, 3×3×3 k-mesh, spin-polarised, light settings): 97 s on 4 vCPUs (Intel Xeon).", "PBEsol+U single point with band energies (10 atoms, 432 k-points, bands at 247 k-points, spin-polarised): 23 s on 16 vCPUs (Intel Xeon).", "PBEsol+U single point with band energies, 2 runs (10 atoms, 432 k-points, spin-polarised): 47 s (bands at 30 k-points) and 57 s (bands at 67 k-points) on 4 vCPUs (Intel Xeon).", "PBEsol+U DFPT Γ-point phonons, permittivity and Born charges with their ground state (10 atoms, 432 k-points, further k-points of its own for the field's response, spin-polarised): 3.1 min on 16 vCPUs (Intel Xeon).", "Together these used 6.9 vCPU-hours."]}}